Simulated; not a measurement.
{"formula": "LaYAgZn", "space_group": "P4mm", "property": "magnetic moments under pressure", "method": {"name": "r²SCAN, from cells of slightly less and more volume with the shape and atoms relaxed, at 0 K", "program": "dft", "known_error": "In our tests of r²SCAN on three strongly magnetic metals, the net moment's fall with pressure was within 12% of the measured one in two of them, but three times too small in YFe₂, and in 29 crystals whose d ln m/d ln V was 1 or more, another meta-GGA found no magnetic order in half, and typically differed by a factor of two in the rest."}, "caution": "The crystal's structure or ground state is in some doubt; see the notes after the results.", "structure": {"cell": {"a": 3.659, "c": 7.487}, "sites": [["La", "1a", 0, 0, 0], ["Y", "1a", 0, 0, 0.4861], ["Ag", "1b", 0.5, 0.5, 0.7119], ["Zn", "1b", 0.5, 0.5, 0.2655]], "relaxed_in": "r²SCAN", "starting_structure": "a calculated one from the Alexandria database"}, "values": {"log_moment_slope_with_log_volume": 1.74, "hydrostatic_bulk_modulus_GPa": 59.3}, "ground_state": {"method": "r²SCAN", "program": "dft", "energy_above_hull_meV_per_atom": 7, "magnetic_order": "ferromagnetic", "kind_of_order_is_decided_in_this_method": false}, "notes_on_the_results": {"notes": ["With 2% less and more volume (steps of 0.02 in ln V), and the shape and atoms relaxed, in the same magnetic order, the pressure changes by +1.23 and −1.14 GPa, which is a bulk modulus of 59.3 GPa. Each 1% of volume changes a by 0.35% and c by 0.30%.", "The integral of the spin density's size, which is 0.06 μB per atom, changes by −3.77% when squeezed and by +3.17% when stretched, so d ln m/d ln V is 1.74. The net moment changes by −0.002 and +0.001 μB per formula unit.", "The remaining notes are on the crystal's structure and ground state.", "The magnetic order is undecided, since a rougher run with opposed spins, which are slight within the atomic spheres, ended near or below parallel spins and wasn't followed up. DFT often gives a metal weak moments that the real one lacks, so this one's may not be real."]}, "run_times": {"this_property": ["r²SCAN relaxation in a fixed cell, 5 runs (4 atoms, 2,028 k-points, spin-polarised): from 21 s (1 step) to 37 s (3 steps) on 16 vCPUs, summing to 2.5 min."]}}